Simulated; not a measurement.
{"formula": "Ti2W2C3", "space_group": "C2/m", "property": "electric field gradients and quadrupole couplings", "method": {"name": "r²SCAN", "program": "dft", "known_error": "In our tests on 74 crystals, 83 quadrupole couplings of various elements lay typically 10% from the measured ones, and within 25% four times in five, though small ones can be far off."}, "notes": ["The gradients are for atoms at rest. Vzz is the tensor's principal value of largest size. A coupling is the size of eQVzz/h, for the isotope's tabulated quadrupole moment Q (Stone, IAEA, INDC(NDS)-0833, 2021). A site's number counts its element's sites in the structure's order.", "Spin–orbit coupling is left out, which can move the gradients at and beside W. In our tests it moved some heavy elements' by next to nothing, and Bi's in Bi₂Se₃ by over half.", "We haven't compared a gradient at W with measurement, so the known error doesn't cover it."], "caution": "Some of these results are doubtful; see the notes after them.", "values": {"sites": {"Ti": {"Vzz_1e21_V_per_m2": 1.7, "asymmetry": 0.08, "Vzz_axis": "at 17° to its shortest bond (to C)", "isotope": "49Ti", "quadrupole_coupling_size_MHz": 10.1, "highest_NQR_line_MHz": 2.17}, "W": {"Vzz_1e21_V_per_m2": -18.0, "asymmetry": 0.24}, "C1": {"Vzz_1e21_V_per_m2": -0.98, "asymmetry": 0.2}, "C2": {"Vzz_1e21_V_per_m2": -0.3, "asymmetry": 0.04}}}, "structure": {"cell": {"a": 10.062, "b": 3.038, "c": 5.25, "beta": 101.19}, "sites": [["Ti", "4i", 0.3739, 0, 0.1255], ["W", "4i", 0.1291, 0, 0.3651], ["C", "2a", 0, 0, 0], ["C", "4i", 0.2518, 0, 0.7532]], "relaxed_in": "r²SCAN", "starting_structure": "a calculated one, made by putting other elements into a structure from the Materials Project or the Crystallography Open Database and relaxing it with the learned potential PET-OMat"}, "ground_state": {"method": "r²SCAN", "program": "dft", "energy_above_hull_meV_per_atom": 57, "magnetic_order": "none"}, "notes_on_the_results": {"notes": ["At W, C1 and C2, a coarser mesh of k-points may change the gradient by up to a quarter, or by 0.04 × 10²¹ V/m² where it is small."]}, "run_times": {"this_property": ["r²SCAN single point with electric field gradients, 2 runs (7 atoms): 13 s (2,646 k-points) and 23 s (5,120 k-points) on 16 vCPUs (AMD EPYC)."]}}